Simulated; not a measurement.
{"subject": "Segregation of V to the coincidence interface of Cu(111) with β-Si3N4(0001)", "series": ["Guests at the coincidence interface of Cu(111) with β-Si3N4(0001), in which the guest changes", "V at the interfaces of Cu (fcc), in which the other material or the faces that meet changes"], "method": "Plane-wave PAW r²SCAN, at a cutoff of 510 eV, with no spin–orbit coupling, zero-point energy or entropy. The periodic cell has 116 sites and one guest for every 0.50 nm² of the interface, 7.6 Å from its images. Its size is fixed, and its second interface, whose atoms are held, is 14.0 Å away across the Cu. The learned potential PET-MAD proposed forms at the interface from 20 starts. r²SCAN relaxed 6 of those forms, mostly the likeliest to be lowest. The perfect crystal, in a cell of 108 sites, was searched likewise. The starts had the guest both on sites and in holes, and an atom that it replaces goes to the perfect crystal. A guest beside a vacancy wasn't tried, and a large one may lie lower there. Nor was it tried on the sites of the Si3N4 or inside that, where it may lie lower. Relaxations ran to 0.015 eV/Å, looser than the program's default, on 6 k-points with a Gaussian smearing of 0.25 eV. Each energy is a single point on 42 k-points, at a smearing of 0.15 eV, with a search for lower electronic states, extrapolated to no smearing. In those the program solves a few k-points and interpolates to the rest, which isn't its default, and the search's trials take a coarser mesh. The other cells' meshes are about as dense. The other methods are such single points on r²SCAN's lowest structures, scaled to their own volume of Cu: PBEsol (480 eV, lengths × 0.9964) and RPBE (480 eV, lengths × 1.0269). Neighbours are an element's atoms up to 1.25 times as far as its nearest. A segregation energy is a form's energy less that of the guest's lowest form in the perfect crystal, so a negative one means that the interface binds it. Whether the guest would dissolve or precipitate isn't tested.", "known_errors": "In our tests on 6 cases at interfaces, twice the area moved the lowest segregation energy by 0.04 eV on average (8% of the mean size, and at most 0.11 eV), and the change in the work of separation by 0.07 eV on average (8% of the mean size, and at most 0.18 eV). Harder searches on other potentials found a form over 0.05 eV lower, in the bulk or at the interface, in none of 20 random cases, and on the faces in 4 of 20. None of those tests had a compound wire or SiO2. ", "lab_check": "Too few measurements could be compared to pass or fail our segregation energies at interfaces. Against the only one, a loosely measured enthalpy at Al's interface with Al₂O₃, r²SCAN bound the guest too weakly, by 57% of the measured size.", "clean_interface": {"method": "r²SCAN", "surface_cells_of_wire_and_partner": [9, 1], "angle_between_their_shortest_lattice_vectors_deg": 0.0, "wire_strain_percent": 0, "partner_principal_strains_percent": [-0.3, -0.3], "wire_thickness_A": 14.0, "partner_thickness_A": 11.8, "wire_atoms_in_a_full_layer": 9, "wire_atoms_added_at_the_interface": -3, "wires_outer_layers": [{"atoms": 6, "spacing_from_the_partners_first_layer_A": 1.36}], "pairs_across_the_interface": {"Cu-N": {"shortest_A": 2.0, "within_2.44_A": {"pairs_per_nm2": 12.0, "mean_A": 2.01}}, "Cu-Si": {"shortest_A": 2.43, "within_2.92_A": {"pairs_per_nm2": 12.0, "mean_A": 2.51}}}, "work_of_separation_J_m2": 2.74, "parted_face": "The faces keep the interface's own arrangement or number of atoms, so they aren't both perfect.", "work_of_adhesion_against_a_perfect_face_J_m2": 2.17, "work_of_parting_one_layer_within_the_wire_J_m2": 2.68, "found_by": "learned potentials' searches over translations and the number of the wire's atoms, with the lowest forms relaxed in r²SCAN. The orientation and termination were chosen, and the interface was kept sharp."}, "in_the_perfect_crystal": [{"form": "in place of Cu", "r²SCAN": {"site_without_the_guest": {"neighbours": "12 Cu at a mean 2.53 Å", "Voronoi_volume_A3": 11.4}, "guest_to_neighbours_A": {"Cu": [2.56, 2.56, 2.56, 2.56, 2.56, 2.56, 2.56, 2.56, 2.56, 2.56, 2.56, 2.56]}, "guest_Voronoi_volume_A3": 11.9, "largest_move_of_the_host_A": 0.03, "guest_Bader_charge_e": 1.01, "guest_Hirshfeld_moment_muB": 2.01}, "PBEsol": {"guest_Hirshfeld_moment_muB": 1.49}, "RPBE": {"guest_Hirshfeld_moment_muB": 1.96}}], "at_the_interface": [{"form": "in place of Cu, 0.7 Å from the plane", "such_places_per_nm2": 6.02, "r²SCAN": {"site_without_the_guest": {"neighbours": "1 N at a mean 2.00 Å, 7 Cu at a mean 2.52 Å and 2 Si at a mean 2.69 Å", "Voronoi_volume_A3": 12.2}, "guest_to_neighbours_A": {"N": [1.93], "Cu": [2.49, 2.5, 2.55, 2.56, 2.56, 2.57, 2.6], "Si": [2.6, 2.79, 3.15]}, "guest_Voronoi_volume_A3": 12.6, "largest_move_of_the_host_A": 0.12, "guest_Bader_charge_e": 1.15, "guest_Hirshfeld_moment_muB": 1.8, "segregation_energy_eV": -0.75}, "PBEsol": {"guest_Hirshfeld_moment_muB": 1.28}, "RPBE": {"guest_Hirshfeld_moment_muB": 1.7}}, {"form": "in place of Cu, 0.7 Å from the plane", "such_places_per_nm2": 6.02, "r²SCAN": {"site_without_the_guest": {"neighbours": "1 N at a mean 2.01 Å, 7 Cu at a mean 2.57 Å and 3 Si at a mean 2.94 Å", "Voronoi_volume_A3": 12.8}, "guest_off_that_site_A": 0.43, "guest_to_neighbours_A": {"N": [1.99], "Cu": [2.56, 2.59, 2.6, 2.64, 2.65, 2.71, 2.81], "Si": [2.71, 2.94, 3.12, 3.23]}, "guest_Voronoi_volume_A3": 13.1, "largest_move_of_the_host_A": 0.22, "guest_Bader_charge_e": 1.18, "guest_Hirshfeld_moment_muB": 2.24, "segregation_energy_eV": -0.63}}, {"form": "interstitial, 1.4 Å from the plane, towards the Si3N4", "such_places_per_nm2": 2.01, "r²SCAN": {"nearest_site_of_the_clean_cell_A": 2.52, "guest_to_neighbours_A": {"N": [2.38, 2.38, 2.38, 2.38, 2.39, 2.39], "Cu": [2.7, 2.7, 2.7], "Si": [2.79, 2.79, 2.79, 2.81, 2.81, 2.81, 3.46, 3.46, 3.46]}, "guest_Voronoi_volume_A3": 12.8, "largest_move_of_the_host_A": 0.15, "guest_Bader_charge_e": 1.34, "guest_Hirshfeld_moment_muB": 2.34, "segregation_energy_eV": -0.47}}, {"form": "in place of Cu, 1.7 Å from the plane (the roomiest site)", "such_places_per_nm2": 6.02, "r²SCAN": {"site_without_the_guest": {"neighbours": "10 Cu at a mean 2.51 Å", "Voronoi_volume_A3": 13.0}, "guest_off_that_site_A": 1.13, "guest_to_neighbours_A": {"N": [2.3], "Cu": [2.51, 2.54, 2.62, 2.62, 2.73, 2.89, 2.99, 3.05], "Si": [2.73, 3.0]}, "guest_Voronoi_volume_A3": 14.9, "largest_move_of_the_host_A": 0.4, "guest_Bader_charge_e": 1.08, "guest_Hirshfeld_moment_muB": 2.51, "segregation_energy_eV": -0.15}}, {"form": "in place of Cu, 2.7 Å from the plane", "such_places_per_nm2": 6.02, "r²SCAN": {"site_without_the_guest": {"neighbours": "11 Cu at a mean 2.53 Å", "Voronoi_volume_A3": 12.3}, "guest_to_neighbours_A": {"Cu": [2.44, 2.52, 2.52, 2.55, 2.57, 2.61, 2.61, 2.62, 2.62, 2.62, 2.64]}, "guest_Voronoi_volume_A3": 12.9, "largest_move_of_the_host_A": 0.15, "guest_Bader_charge_e": 1.01, "guest_Hirshfeld_moment_muB": 2.16, "segregation_energy_eV": -0.09}}, {"form": "in place of Cu, 2.7 Å from the plane (the tightest site)", "such_places_per_nm2": 6.02, "r²SCAN": {"site_without_the_guest": {"neighbours": "12 Cu at a mean 2.53 Å", "Voronoi_volume_A3": 11.4}, "guest_to_neighbours_A": {"Cu": [2.52, 2.53, 2.53, 2.54, 2.54, 2.55, 2.55, 2.55, 2.55, 2.57, 2.58, 2.6]}, "guest_Voronoi_volume_A3": 11.7, "largest_move_of_the_host_A": 0.09, "guest_Bader_charge_e": 0.99, "guest_Hirshfeld_moment_muB": 2.05, "segregation_energy_eV": 0.08}}], "lowest_form": {"segregation_energy_eV": {"r²SCAN": -0.75, "PBEsol": -0.68, "RPBE": -0.77}, "agreement": "The methods agree on the sign. In r²SCAN, PBEsol and RPBE the interface binds the guest. They span 0.09 eV, or 12% of the largest."}, "cohesion": {"method": "The cell is parted between its two materials by 13 Å of vacuum, with a dipole correction, and relaxed. The change in the work of separation is the guest's energy on the faces less that in its lowest form at the interface (Rice and Wang's measure), so a positive one strengthens it and a negative one embrittles it. This is ideal brittle parting, with no plasticity, and it matters only as far as the guest gathers there. r²SCAN relaxed 9 of the potential's forms on the faces. Some places that would also draw an added Cu atom out of the perfect crystal aren't counted for an added guest. The two materials stay joined at the cell's second interface.", "lab_check": "This sort missed its lab check, of the sign of a guest's effect on adhesion. With the guest in the lowest form that counted on either face, r²SCAN (in some cases r²SCAN+rVV10) had the right sign in 12 of 13 cases where it lowers a measured adhesion, and in 6 of 11 where it raises one (3 of 11 before we found values on oxides' faces unsound, and stopped counting them). With the guest kept on the wire's face those were 9 of 13 and 9 of 11. Most of the measurements are loose, and a bare face can be far more reactive than a real one.", "doubts": ["Some of these results are doubtful; see the notes after them."], "with_the_guest_on_the_face_of_the_wire": {"form": "in place of Cu, 1.8 Å beneath the outermost plane of the face of Cu", "r²SCAN": {"site_without_the_guest": {"neighbours": "11 Cu at a mean 2.52 Å", "Voronoi_volume_A3": 12.2}, "guest_to_neighbours_A": {"Cu": [2.47, 2.47, 2.52, 2.52, 2.54, 2.54, 2.63, 2.63, 2.68, 2.69, 2.7]}, "guest_Voronoi_volume_A3": 13.4, "largest_move_of_the_host_A": 0.17, "guest_Bader_charge_e": 1.01, "guest_Hirshfeld_moment_muB": 2.24, "change_in_work_function_eV": 0.0, "segregation_energy_eV": 0.01}, "PBEsol": {"guest_Hirshfeld_moment_muB": 1.87}, "RPBE": {"guest_Hirshfeld_moment_muB": 2.23}, "change_in_work_of_separation_eV_per_guest": {"r²SCAN": 0.76, "PBEsol": 0.76, "RPBE": 0.84}}, "with_the_guest_on_the_face_of_the_other_material": {"form": "added, 0.7 Å beyond the outermost plane of the face of Si3N4", "r²SCAN": {"guest_to_neighbours_A": {"N": [1.66]}, "largest_move_of_the_host_A": 1.23, "guest_Bader_charge_e": 1.27, "guest_Hirshfeld_moment_muB": 1.49, "change_in_work_function_eV": -1.85}, "PBEsol": {"guest_Hirshfeld_moment_muB": 1.34}, "RPBE": {"guest_Hirshfeld_moment_muB": 1.48}}, "notes_on_the_results": {"doubts": ["Relaxed again without the guest, the host of the form on the Si3N4 ends in another form, 0.19 eV below the clean parted cell in r²SCAN. The guest's energies there count from that host. If it takes that form only once the guest has gone, they're too high by as much.", "The clean Cu parts more easily within itself, so this isn't where the joint would break, and its own atoms may also gain by staying on the other face.", "So its faces are metastable, and the value of a guest that disturbs them is unsure by up to about 0.7 eV.", "The bare Si3N4 is rough and soft. "]}}, "structure": {"about": "The lowest form at the interface, relaxed in r²SCAN, in Å, from the guest outwards. The interface is normal to z.", "cell": [[7.585, 0.0, 0.0], [-3.792, 6.569, 0.0], [0.0, 0.0, 25.863]], "atoms": "V 0.00 0.00 0.00; N -0.15 1.26 1.45; Cu -1.26 0.73 -2.02; Cu 2.50 0.18 0.00; Cu -2.54 -0.12 0.03; Cu 1.30 0.76 -2.07; Cu 0.03 -1.50 -2.07; Cu -1.21 2.27 0.01; Cu 1.41 -2.19 -0.01; Si -1.27 -1.80 1.39; Si 1.50 1.90 1.39; Si -1.02 0.77 2.88; N 0.14 -2.85 1.41; N -1.21 -0.94 2.92; Cu -2.47 -1.47 -2.06; Cu 2.58 -1.44 -1.99; Cu 0.03 2.93 -2.05; N 2.23 1.42 2.89; N 3.65 -0.60 1.42; N -2.60 1.46 2.75; Si 3.37 -2.33 1.38; Cu -3.75 0.76 -2.03; Cu -2.50 2.91 -2.05; Cu -1.24 -0.72 -4.11; Cu 0.01 1.45 -4.10; Cu 1.29 -0.73 -4.10; Cu -3.85 2.29 0.00; N -0.18 1.22 4.33; N 2.58 -2.72 2.89; Si -3.96 0.39 2.84; Si -1.20 -1.91 4.34; Si 1.41 1.91 4.33; Cu -2.51 1.46 -4.13; Cu 0.03 -2.93 -4.13; Cu 2.56 1.46 -4.13; Si -2.81 3.19 2.84; N 0.20 -2.92 4.32; Cu 3.81 -0.72 -4.08; Cu 2.54 -2.92 -4.10; N 3.61 -0.53 4.32; Si -0.99 0.76 5.79; N 5.00 -2.96 1.28; Si 3.42 -2.25 4.33; N -1.17 -0.97 5.80; Cu 0.01 -0.01 -6.16; Cu -5.03 2.92 -2.09; N 2.22 1.42 5.78; N -2.58 1.44 5.76; Cu -1.26 -2.20 -6.16; Cu 1.27 2.19 -6.16; Cu 2.54 -0.01 -6.16; Cu 1.28 -2.19 -6.16; Cu -2.52 -0.01 -6.17; Cu -1.25 2.19 -6.18; N 2.60 -2.70 5.79; Si -3.96 0.41 5.77; Cu 5.07 -2.92 -4.09; Si -2.77 3.16 5.77; N 5.00 -2.94 4.30; N -0.16 1.21 7.23; Cu 3.81 -2.20 -6.16; Cu -3.79 2.18 -6.20; Si -1.19 -1.91 7.25; Si 1.42 1.92 7.24; N 0.22 -2.92 7.23; N 3.61 -0.53 7.23; Si 3.43 -2.25 7.24; Cu -0.01 -1.47 -8.20; Cu 1.27 0.73 -8.21; Cu -1.26 0.72 -8.22; Cu 2.53 -1.48 -8.21; Cu -2.53 -1.49 -8.25; Cu 0.02 2.92 -8.26; Si -0.98 0.75 8.69; N -1.16 -0.97 8.70; Cu -3.80 0.71 -8.23; Cu -2.53 2.92 -8.23; N 2.23 1.43 8.70; N -2.57 1.44 8.70; N 5.01 -2.94 7.25; N 2.61 -2.71 8.70; Si -3.96 0.41 8.68; Si -2.76 3.16 8.68; Cu -5.08 2.92 -8.25; N -0.14 1.22 10.12; Cu 1.24 -0.75 -10.22; Cu 0.03 1.46 -10.27; Cu -1.29 -0.76 -10.28; Si -1.18 -1.90 10.18; Si 1.44 1.92 10.18; N 0.21 -2.92 10.12; Cu -2.54 1.44 -10.25; Cu -0.05 -2.91 -10.26; Cu 2.51 1.45 -10.28; N 3.62 -0.55 10.12; Cu 3.77 -0.80 -10.27; Si 3.44 -2.26 10.18; Cu 2.53 -2.94 -10.29; Si -0.95 0.73 11.57; N -1.16 -0.96 11.61; N 5.02 -2.94 10.21; N 2.25 1.43 11.61; N -2.56 1.44 11.57; Cu 5.04 -2.94 -10.56; N 2.61 -2.72 11.61; Cu 0.01 0.01 -12.24; Si -3.98 0.39 11.57; Si -2.76 3.19 11.57; Cu 1.18 -2.19 -12.24; Cu 2.50 -0.08 -12.24; Cu -1.20 2.11 -12.26; Cu -2.66 -0.08 -12.26; Cu -1.27 -2.12 -12.62; Cu 1.30 2.10 -12.62; Cu -3.83 2.29 -12.26; Cu 3.66 -2.23 -12.62"}, "run_times": ["relaxations with the learned potential PET-MAD, which propose the guest's sites, 3 runs (108 to 116 atoms): 160 to 288 s each on 16 vCPUs (AMD EPYC, Intel Xeon).", "r²SCAN relaxation, 15 runs (108 to 117 atoms): 95 to 1,468 s each on 8 vCPUs (AMD EPYC, AMD EPYC 9755, Intel Xeon).", "r²SCAN single point, with a search for lower electronic states, in the DFT code, 3 runs (108 to 116 atoms): 29 to 62 s each on one H200.", "r²SCAN single point, with a search for lower electronic states, in the DFT code, 7 runs (108 to 117 atoms): 500 to 857 s each on 16 vCPUs (AMD EPYC, Intel Xeon).", "PBEsol stresses of the perfect crystal, for its lattice, in the DFT code (1 atoms): 4 s on 16 vCPUs (AMD EPYC).", "PBEsol single point, with a search for lower electronic states, in the DFT code, 7 runs (108 to 117 atoms): 20 to 51 s each on one H100.", "PBEsol single point, with a search for lower electronic states, in the DFT code, 2 runs (108 to 116 atoms): 22 to 25 s each on one H200.", "RPBE stresses of the perfect crystal, for its lattice, in the DFT code (1 atoms): 5 s on 16 vCPUs (AMD EPYC).", "RPBE single point, with a search for lower electronic states, in the DFT code, 7 runs (108 to 117 atoms): 22 to 53 s each on one H100.", "RPBE single point, with a search for lower electronic states, in the DFT code, 2 runs (116 atoms): 24 to 31 s each on one H200.", "r²SCAN relaxation, 9 runs (116 to 117 atoms): 21 to 65 s each on one H100.", "r²SCAN single point, with a search for lower electronic states, in the DFT code, 5 runs (116 to 117 atoms): 42 to 53 s each on one H100."]}